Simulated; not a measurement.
{"formula": "CsAlH4", "space_group": "Pnma", "property": "refractive index and optical absorption", "method": {"name": "r²SCAN by independent particles, moved to HSE06's gap, without excitons, local fields, phonons or spin–orbit coupling", "program": "dft", "known_error": "In our tests on 54 crystals with direct gaps over 1.2 eV, it missed the refractive index measured below the gap by 3% on average, while Abbe numbers were about a quarter too high, and absorption near the edge was often only half the measured."}, "notes": ["The onsets share the error of HSE06's gap. In our tests on 19 crystals other than halides to which it gave over 6 eV, HSE06 missed the measured gap, mostly an edge of absorption, by 0.65 eV on average, and was usually too narrow.", "The remaining notes are on the crystal's structure and ground state.", "The gap in r²SCAN is typically 20 to 30% too narrow, by our tests."], "values": {"refractive_index_at_long_wavelengths": 1.58, "electronic_permittivity": 2.51, "refractive_index_at_589_nm": 1.61, "birefringence_at_long_wavelengths": 0.003, "birefringence_at_589_nm": 0.003, "abbe_number": 32, "onset_of_direct_absorption_at_1_per_μm_eV": 6.25, "onset_above_band_gap_eV": 0.04, "onset_of_direct_absorption_at_10_per_μm_eV": 6.34, "direct_absorption_at_589_nm_per_μm": 0, "efficiency_of_an_ideal_solar_cell_0.5_μm_thick_by_direct_absorption_percent": 0.0}, "structure": {"cell": {"a": 9.949, "b": 6.029, "c": 7.882}, "sites": [["Cs", "4c", 0.1809, 0.25, 0.1621], ["Al", "4c", 0.065, 0.25, 0.6847], ["H", "4c", 0.1902, 0.25, 0.5521], ["H", "4c", 0.4194, 0.25, 0.9088], ["H", "8d", 0.0785, 0.0324, 0.8064]], "relaxed_in": "r²SCAN", "starting_structure": "a calculated one from the Materials Cloud three-dimensional crystals database, as copied in the data set Massive Atomic Diversity"}, "ground_state": {"method": "r²SCAN", "program": "dft", "energy_above_hull_meV_per_atom": 0, "magnetic_order": "none"}, "notes_on_the_results": {"notes": ["Every transition is moved up by 0.68 eV, which makes the least direct gap 6.24 eV, as in HSE06. The band gap in HSE06 is 6.21 eV, and without phonons nothing is absorbed between the two.", "The transition across r²SCAN's least direct gap, at Γ, is allowed: its Kane energy 2|p|²/m is 1.58 eV, as a mean over polarisations (0.00 along a, 4.7 along b and 0.00 along c). That is summed over the 2 transitions within about 0.03 eV of the lowest. Another strong transition lies only 0.07 eV higher, and isn't counted.", "The polarisations' onsets lie close together: their spread, from where one reaches 1 per μm to where all do, is 0.07 eV.", "Up to 13 eV, the mean ε₂, smoothed, has a peak of 3.7 at 7.6 eV."]}, "run_times": {"this_property": ["HSE06 single point with band energies (24 atoms, 12 k-points, bands at 10 k-points): 21 s on 16 vCPUs (AMD EPYC).", "r²SCAN single point with independent-particle optics, 2 runs (24 atoms, 54 k-points): 22 s (1 k-point for the optics, 60 empty bands) and 8.3 min (98 empty bands) on 4 vCPUs (AMD EPYC).", "Together these used 40 vCPU-minutes."]}}